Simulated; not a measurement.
{"formula": "GaZrBr5", "space_group": "C2/c", "property": "relaxed structure and formation energy", "method": {"name": "r²SCAN+rVV10", "program": "dft", "known_error": "On crystals of molecules or chains in our tests, it missed measured formation enthalpies by 0.07 eV per atom and volumes by 3% on average. Its competing phases and elements may have used any of our builds. Put on one zero, their energies agreed within 0.13 meV per atom in nine of ten, but about one magnetic run in fifty ended in another state."}, "notes": ["A learned potential took the relaxation's first steps, and DFT finished it. No distortion of lower symmetry was looked for, except any that an order of spins or orbitals brings, so the crystal may be unstable against one.", "The hull is built from a list of measured and predicted phases of these elements, in the same method. Most of those were relaxed by a learned potential and then loosely by DFT, which in a few left the potential's cell as it was.", "In our tests the cohesive energies of 22 transition metals missed by 0.4 eV per atom on average, and a compound carries its elements' errors in proportion.", "A label such as Br1 counts that element's sites, in the structure's order.", "Our list of phases has no other structure of this formula, so none was compared.", "The gap of a halide in r²SCAN+rVV10 is typically 25 to 35% too narrow, by our tests."], "values": {"formation_energy_eV_per_atom": -1.209, "energy_above_hull_meV_per_atom": 101, "cohesive_energy_eV_per_atom": 3.55, "band_gap_eV": 2.09, "gap_is_direct": true, "least_direct_gap_eV": 2.09, "density_g_per_cm3": 3.63, "volume_Å3_per_atom": 36.61, "magnetic_order": "none", "dimensions_of_bonding": 1, "is_polar": false, "nearest_neighbours_Å": {"Zr–Br": 2.59, "Ga–Br": 2.93}, "neighbours": {"Ga": "5 Br (2 at 2.93, 2 at 3.01 and 1 at 3.37 Å)", "Zr": "6 Br (2 at 2.59, 2 at 2.60 and 2 at 2.71 Å) [ZrBr₆ octahedron]", "Br1": "2 Zr at 2.71 Å (137° apart) and 1 Ga at 3.37 Å", "Br2": "1 Zr at 2.59 Å and 1 Ga at 2.93 Å (Zr–Br–Ga 94°)", "Br3": "1 Zr at 2.60 Å and 1 Ga at 3.01 Å (Zr–Br–Ga 92°)"}, "lowest_mixture_of_other_formulas": [{"formula": "ZrBr4", "space_group": "P2/c", "share_of_atoms": 0.714, "formation_energy_eV_per_atom": -1.582, "structure_is_by_analogy": true}, {"formula": "GaBr2", "space_group": "C2/m", "share_of_atoms": 0.214, "formation_energy_eV_per_atom": -0.838, "structure_is_from": "Alexandria"}, {"formula": "Ga", "share_of_atoms": 0.071}], "energy_above_that_mixture_meV_per_atom": 101}, "structure": {"cell": {"a": 14.664, "b": 7.518, "c": 10.081, "beta": 112.76}, "sites": [["Ga", "4e", 0, 0.419, 0.25], ["Zr", "4a", 0, 0, 0], ["Br", "4e", 0, 0.8672, 0.25], ["Br", "8f", 0.1303, 0.2381, 0.512], ["Br", "8f", 0.137, 0.2271, 0.1398]], "relaxed_in": "r²SCAN+rVV10", "before_relaxation": {"source": "a calculated one from the Alexandria database", "space_group": "C2/c", "cell": {"a": 16.003, "b": 7.896, "c": 10.185, "beta": 111.92}, "sites": [["Ga", "4e", 0, 0.4028, 0.25], ["Zr", "4a", 0, 0, 0], ["Br", "4e", 0, 0.8641, 0.25], ["Br", "8f", 0.1229, 0.2211, 0.507], ["Br", "8f", 0.1236, 0.2201, 0.1378]]}}, "notes_on_the_results": {"notes": ["Through its 5 Br, Ga shares edges with 2 Zr, and corners with 2 Zr. Through its 6 Br, Zr shares edges with 2 Ga, and corners with 2 Ga and 2 Zr (Zr–Br–Zr 137°).", "The strongest bonds, judged by their lengths, form chains, and the shortest contact between those is Ga–Br at 3.37 Å.", "The formation energy is relative to α-Ga, ω-Zr (lower in r²SCAN+rVV10 than its usual form) and solid Br₂.", "No moments survive from a start with parallel spins.", "The band gap is direct, at the zone-boundary point k = (1, 0, 0). The valence bands are as high at the zone-boundary point k = (0.5, 0.5, 0), to within 0.01 eV. Here k is in the reciprocal axes of the conventional cell."]}, "run_times": {"relaxation_and_ground_state": ["The learned potential PET-MAD, first guess at the structure, which DFT may not use (14 atoms): 15 s on 4 vCPUs (AMD EPYC).", "r²SCAN+rVV10 single point (14 atoms, 3×3×3 k-mesh, spin-polarised): 10 s on 16 vCPUs (Intel Xeon).", "r²SCAN+rVV10 relaxation, 2 runs (14 atoms): 9 s (72 k-points, 2 steps) and 14 s (3×3×3 k-mesh, 8 steps) on 16 vCPUs (Intel Xeon).", "r²SCAN+rVV10 single point with band energies, 3 runs (14 atoms, 3×3×3 k-mesh): from 10 s (bands at 42 k-points) to 17 s (bands at 60 k-points) on 16 vCPUs (Intel Xeon), summing to 41 s.", "Together these used 21 vCPU-minutes."]}}